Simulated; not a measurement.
{"formula": "LiFe(SO4)(OH)", "space_group": "P2_1/c", "property": "orbital make-up of the electronic states", "method": {"name": "r²SCAN+U (U = 2.5 eV on Fe), with Löwdin's projections of the states", "program": "our DFT code", "known_error": "In our tests on eleven compounds of Cr to Ni, VASP's U, which acts on other orbitals than our DFT code's, gave the d states 1 to 9 points more of the valence edge, in one made the lowest empty state another band's, and moved the d states' centre up by up to 0.4 eV and the anion's p down by up to 0.6 in the five where those were compared, while another choice of orbitals often changes a share by 10 to 60% of itself."}, "notes": ["Our DFT code projects the states on free atoms' orbitals, made orthogonal by Löwdin's method, and our own script averages over energy, so counts and shares are approximate.", "A shell's centre is the mean energy of the middle 80% of its filled states, over all its element's atoms, and its marks are the means around their 10% and 90% points. Its count includes its share of the bonds, so a formally empty shell has one too.", "What a shell has below the lowest energy that is counted, as in the 2s bands of N, O and F, is left out, so its count can be short.", "Energies are from the valence-band top, and states are counted down to −12 eV. A shell may have gaps between its marks, so its centre is a mean and needn't be a level. Weight in a distant band can pull a mark far out, and the centre too.", "The U lowers the filled states of the shell that it acts on and raises the empty ones, so these figures depend on its size.", "The shares of the highest filled and the lowest empty state are means over any states that are degenerate with them. Those within 0.3 eV can differ, since a flatter band nearby can outweigh that state.", "The rest of the states lies in shells that aren't named, such as most elements' outer s, or in no orbital, as between the atoms. Most metals' empty p shells aren't projected on, so their neighbours' counts and shares take in part of that weight.", "The remaining notes are on the crystal's structure and ground state.", "In our tests on oxides, the gap in r²SCAN with a U missed measured ones by 0.5 eV on average, and was about as often too wide as too narrow.", "r²SCAN+U can choose the wrong magnetic order, or give one to a crystal that really has none."], "caution": "The crystal's structure or ground state is in some doubt; see the notes after the results.", "structure": {"cell": {"a": 9.567, "b": 5.501, "c": 7.393, "beta": 109.41}, "sites": [["Li", "4e", 0.0794, 0.0697, 0.3196], ["Fe", "4e", 0.4442, 0.2371, 0.3723], ["H", "4e", 0.3286, 0.0042, 0.5922], ["S", "4e", 0.2083, 0.5656, 0.5109], ["O", "4e", 0.0949, 0.077, 0.8648], ["O", "4e", 0.1576, 0.6824, 0.0138], ["O", "4e", 0.237, 0.0491, 0.2016], ["O", "4e", 0.3494, 0.5636, 0.4649], ["O", "4e", 0.4273, 0.0755, 0.6258]], "relaxed_in": "r²SCAN+U (U = 2.5 eV on Fe)", "starting_structure": "a measured one from the Crystallography Open Database"}, "values": {"filled_shells": {"Fe 3d": {"electrons_per_atom": 6.2, "centre_eV": -3.18, "lower_mark_eV": -6.0, "upper_mark_eV": -0.3}, "H 1s": {"electrons_per_atom": 0.3, "centre_eV": -7.39, "lower_mark_eV": -8.6, "upper_mark_eV": -5.5}, "S 3p": {"electrons_per_atom": 1.2, "centre_eV": -8.19, "lower_mark_eV": -8.8, "upper_mark_eV": -5.8}, "O 2p": {"electrons_per_atom": 5.0, "centre_eV": -4.87, "lower_mark_eV": -8.6, "upper_mark_eV": -2.4}}, "shares_within_0.3_eV_of_the_valence_band_top_percent": {"Fe 3d": 94, "O 2p": 5, "the rest": 1}, "shares_within_0.3_eV_of_the_conduction_band_bottom_percent": {"Fe 3d": 94, "O 2p": 3, "the rest": 3}, "shares_of_the_highest_filled_state_percent": {"Fe 3d": 95, "O 2p": 4, "the rest": 1}, "shares_of_the_lowest_empty_state_percent": {"Fe 3d": 94, "O 2p": 2, "the rest": 3}}, "ground_state": {"method": "r²SCAN+U", "program": "our DFT code", "energy_above_hull_meV_per_atom": 0, "magnetic_order": "antiferromagnetic"}, "notes_on_the_results": {"notes": ["The remaining notes are on the crystal's structure and ground state.", "One compound that might be among its lowest competing phases, Fe₇S₈ (from the Materials Project, space group P3_121, with 45 atoms in its primitive cell), went uncalculated, so the energy above the hull may be too low.", "The electrons with a U may settle in several states, and this is the lowest that a search found in this cell."]}, "run_times": {"this_property": ["Our DFT code, r²SCAN+U single point with density of states (36 atoms, 60 k-points, 480-point k-mesh for the density of states, spin-polarised): 6.0 min on 16 vCPUs (AMD EPYC)."]}}